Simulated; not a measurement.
{"material": "amorphous Hf₆₀Lu₄₀ oxynitride with 50% N", "nominal_atomic_percent": {"Hf": 24.59, "Lu": 16.39, "N": 29.51, "O": 29.51}, "how_its_cells_were_made": "The learned potential PET-MAD-S 1.6 cooled 6 melts of about 100 atoms (starting temperature 4400 to 4500 K) at 98 to 300 K/ps, with its pressure corrected to DFT's, to 45% of their starting temperature, and then to 300 K in a few ps. VASP, in r²SCAN+rVV10 without spin, then relaxed each glass's atoms and volume at 0 K. Springs kept the hot anions from pairing. So fast a quench leaves more disorder than a real glass has, and the composition may really crystallise or unmix.", "cell": "Number 1 of 6. One cell's values scatter about the glass's.", "atoms_in_the_cell": {"Hf": 25, "Lu": 16, "N": 30, "O": 29}, "structure": {"method": "A learned potential's quench, last relaxed in r²SCAN+rVV10 by our DFT code.", "cubic_cell_side_angstrom": 11.063, "positions_angstrom": {"Hf": [[2.72, 9.75, 1.36], [4.69, 6.68, 2.5], [0.75, 1.08, 4.43], [10.55, 5.85, 8.3], [5.75, 9.56, 6.04], [9.89, 3.64, 4.29], [1.33, 3.72, 6.78], [6.78, 1.5, 5.02], [5.8, 0.41, 0.19], [7.29, 5.66, 9.75], [4.03, 6.44, 10.55], [4.78, 3.37, 0.02], [2.97, 9.3, 4.82], [6.76, 3.98, 2.46], [4.44, 4.25, 5.09], [1.76, 7.18, 2.85], [10.66, 6.83, 5.0], [4.54, 8.79, 8.68], [0.35, 9.68, 6.69], [10.44, 10.85, 10.1], [10.14, 8.87, 1.59], [7.77, 7.17, 3.18], [0.54, 1.59, 1.22], [5.92, 9.83, 2.88], [8.69, 9.82, 5.04]], "Lu": [[9.66, 1.35, 6.85], [7.48, 3.79, 7.2], [4.4, 3.69, 8.15], [2.46, 6.82, 6.81], [7.2, 8.65, 11.05], [8.33, 2.79, 10.3], [1.52, 8.22, 9.84], [3.96, 1.47, 3.03], [8.71, 1.04, 2.06], [3.59, 1.08, 6.15], [7.33, 6.82, 6.39], [10.23, 5.41, 1.18], [1.43, 4.1, 10.24], [2.19, 4.22, 2.69], [2.74, 0.76, 9.33], [6.39, 0.66, 8.25]], "N": [[10.8, 10.96, 8.15], [1.32, 8.03, 4.87], [7.44, 10.94, 6.38], [9.82, 1.47, 0.04], [3.22, 4.73, 6.65], [6.9, 8.51, 4.62], [10.34, 10.94, 5.29], [0.3, 5.68, 3.29], [3.18, 7.1, 8.88], [4.52, 10.85, 1.59], [0.19, 3.95, 8.47], [2.88, 2.67, 4.57], [4.81, 10.88, 4.55], [6.25, 8.01, 1.96], [0.37, 5.6, 6.38], [3.56, 4.46, 10.0], [0.97, 8.33, 1.43], [8.34, 2.76, 5.37], [4.79, 1.65, 9.89], [1.92, 10.84, 5.73], [3.92, 8.42, 6.3], [10.56, 2.16, 3.03], [8.45, 5.73, 8.02], [5.73, 2.78, 3.71], [0.06, 2.59, 5.65], [3.0, 6.06, 1.45], [6.08, 10.1, 9.83], [5.88, 7.14, 10.06], [3.53, 8.48, 2.93], [6.41, 3.97, 9.27]], "O": [[1.22, 10.53, 10.9], [8.71, 6.06, 4.75], [8.19, 1.99, 8.35], [7.59, 0.12, 3.68], [9.65, 8.38, 6.16], [2.7, 2.23, 7.76], [4.71, 10.76, 7.47], [8.71, 4.76, 10.87], [3.57, 2.97, 1.56], [6.28, 8.28, 7.51], [6.92, 2.28, 0.9], [1.88, 0.51, 2.51], [5.61, 2.3, 6.68], [0.66, 3.76, 1.17], [3.58, 5.6, 3.94], [9.43, 9.21, 10.7], [5.69, 4.98, 1.03], [1.63, 2.0, 10.61], [3.48, 8.57, 11.03], [6.3, 5.67, 3.48], [0.25, 6.13, 10.27], [9.4, 8.52, 3.47], [2.71, 9.77, 8.79], [10.34, 10.78, 1.89], [7.28, 10.48, 1.31], [8.86, 7.15, 1.37], [6.02, 5.06, 6.28], [0.58, 7.86, 7.94], [8.73, 4.2, 2.55]]}}, "density": {"method": "The volume that VASP's r²SCAN+rVV10 gave after the learned potential's quench.", "known_error": "It was 4% from the measured density (root mean square) in 45 oxide glasses and dense films.", "g_per_cm3": 9.99}, "thermal_conductivity": {"method": "Calculated by the harmonic theory of Allen and Feldman, in r²SCAN+rVV10 without spin, by our plane-wave PAW DFT code. That relaxed the cell's atoms again at its volume, to 0.003 eV/Å, and found its force constants by perturbation theory, at 500 eV and Γ. They were interpolated to 4×4×4 wavevectors, with the long-ranged forces of the Born charges. A mode's diffusivity sums its couplings to the others by the heat flux, and we gave that sum's delta function a Gaussian's standard deviation of 1 meV, which is four spacings of the lower half of the modes. The modes have Bose–Einstein statistics, and the structure is frozen at every temperature. Anharmonicity, the long free paths of sound waves, any electrons' heat and a film's interfaces are left out.", "known_error": "It usually reads low, and it failed its check on films. For about 55 bulk oxide glasses at room temperature, it gave a median 0.8 of the measured value, and 0.65 to 1.1 for eight in ten. About a quarter of those were measured as diffusivities, which we multiplied by our own heat capacities. For 19 oxide and nitride films the median was 0.8 too, but that range was 0.5 to 1.6, and it predicted the changes between one laboratory's films no better than assuming none. In–Zn and In–Ga–Zn oxides read 0.45 to 0.75, and no oxide of Hf or Zr could be checked. Other temperatures are nearly unchecked, and the cold values can be much lower still, as Si₃N₄'s was at 100 K.", "cautions": ["Some of these results are doubtful; see the notes after them."], "at_300_k_w_per_m_k": 0.741, "along_x_y_and_z_at_300_k_w_per_m_k": [0.728, 0.737, 0.759], "by_temperature_w_per_m_k": {"100 K": 0.406, "150 K": 0.529, "200 K": 0.623, "250 K": 0.692, "300 K": 0.741, "400 K": 0.803, "500 K": 0.837, "600 K": 0.858}, "notes_on_the_results": {"cautions": ["In this cell, the Bragg reflections are near or over our limit for a glass, so there may be some crystalline order."]}}, "dielectric_response": {"method": "Perturbation theory in r²SCAN+rVV10 by our DFT code, on a shifted 2×2×2 mesh, with the ions' part from the harmonic modes at Γ. One soft mode can dominate that part in a cell.", "known_error": "These weren't themselves checked against measurements. In 356 oxide cells both constants were a median 2% above those of a method in VASP, whose static constant erred by about 25% against measured oxides. That one was 1.6 to 1.8 times too high for five of nine films with much La or Zr, and only 0.4 to 0.6 of the four highest measured constants, those of Nb₂O₅, SrTa₂O₆, LaLuO₃ and a bismuth borate.", "electronic_dielectric_constant": 5.79, "static_dielectric_constant": 24.2, "mean_born_charges_e": {"Hf": 4.61, "Lu": 3.74, "N": -3.24, "O": -2.69}}, "notes_on_the_results": {"remarks": ["2 of the 6 melts showed Bragg peaks at first, and ended amorphous only when cooled again, faster."]}, "run_times": ["r²SCAN+rVV10 relaxation, perturbation theory with a field and Allen–Feldman sums in our DFT code (100 atoms): 1,203 s on 16 vCPUs (AMD EPYC)."]}